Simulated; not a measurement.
{"formula": "Mg2Ir2Ge", "space_group": "C2/c", "property": "optical response and colour of a metal", "method": {"name": "r²SCAN", "program": "dft", "known_error": "In our tests on 21 metals, its reflectance near 633 nm missed the measured one by 4 percentage points in the median, but by 19 to 28 in copper, TiN and AuAl₂, and in an earlier test by 38 in VN."}, "notes": ["The spectrum is that of independent particles, without local fields or spin–orbit coupling. The free electrons' damping isn't calculated, but taken as 0.1 eV. The transitions between bands are smeared by 0.1 eV, and their lifetimes, which would smooth peaks and dips, are left out.", "A reflectance is a flat surface's at normal incidence, and the colour is that of its mirror reflection in daylight. They and ε are means over polarisations. The film is free-standing and has that mean ε, and the sunlight is AM1.5G. The sphere is far smaller than the wavelength, and a value for a range is a mean over photon energy.", "The lowest plasmon is taken as the first energy at which ε₁ rises through zero with an ε₂ under 2, or under 5 if that zero is sharp. The strongest peak of energy loss can lie far higher. Over 8 eV ε₁ often grazes zero, so the plasmon can be many eV wide, and another zero could have counted. Its energy hasn't been tested against measurement."], "structure": {"cell": {"a": 9.616, "b": 5.21, "c": 7.226, "beta": 103.15}, "sites": [["Mg", "8f", 0.1475, 0.1405, 0.1489], ["Ir", "8f", 0.1346, 0.3489, 0.512], ["Ge", "4e", 0, 0.6075, 0.25]], "relaxed_in": "r²SCAN", "starting_structure": "a guess, made by putting other elements into a known structure and scaling its cell"}, "values": {"unscreened_plasma_energy_of_free_electrons_eV": 1.82, "least_unscreened_plasma_energy_over_polarisations_eV": 1.37, "polarisation_of_plasmon_and_onset": "in the direction in which the crystal conducts best", "lowest_plasmon_eV": 17.81, "interband_onset_eV": null, "reflectance_percent": {"450 nm": 43, "550 nm": 45, "633 nm": 45, "650 nm": 45}, "permittivity_at_633_nm": {"ε1": 4.5, "ε2": 16}, "interband_ε2": {"0.5 eV": 45, "0.75 eV": 41, "1 eV": 37, "1.25 eV": 27, "1.5 eV": 20, "2 eV": 15, "3 eV": 13, "5 eV": 7.6}, "colour_CIELAB": {"L*": 73, "a*": -1, "b*": 2, "C*": 2}, "sunlight_absorbed_by_an_opaque_piece_percent": 49, "daylight_through_a_10_nm_film_percent": 29, "width_of_hyperbolic_range_eV": 0.0, "absorption_of_a_small_sphere_in_water_um2_per_um3": {"400 to 700 nm": 14, "700 to 1350 nm": 6.0}, "mean_interband_ε2_from_800_to_2500_nm": 34}, "ground_state": {"method": "r²SCAN", "program": "dft", "energy_above_hull_meV_per_atom": 5, "magnetic_order": "none"}, "notes_on_the_results": {"notes": ["The free electrons' plasma energy is 1.82 eV (2.3 at 14° from c, 1.6 along b and 1.4 at 27° from a). The plasmon is given for light polarised in the direction in which the crystal conducts best. That polarisation's ε₁ first rises through zero at 0.26 eV, but with an ε₂ of 76 that is too damped to count as a plasmon. The lowest zero that is sharp, or has little loss, is the plasmon at 17.81 eV.", "Up to 8 eV, the mean ε₂ of the transitions between bands has a local peak of 49 at 0.6 eV. For light polarised in the direction in which the crystal conducts best, the ε₂ of the transitions between bands is already over 1 at 0.3 eV, the lowest energy that is looked at, so no onset is given. A clear window, in which it stays under 1 just above the plasmon, is looked for only where the plasmon lies under 5 eV.", "At 633 nm, by axis, ε is 1.5 + 15i at 33° from a, 6.0 + 19i at 20° from c and 6.2 + 13i along b. Depending on the polarisation, the reflectance runs from 41 to 52%, a contrast of 11 points.", "The absorption of a small sphere of it in water has no strong, clear peak between 0.5 and 5 eV, but rises to 59 μm² per μm³ by 5 eV. The sphere's plasmon needs ε₁ near −3.5 and a small ε₂.", "From 2.88 eV to 7.30 eV, ε₁ is negative for one polarisation and positive for another, and that is the widest of several such stretches. But to count as hyperbolic it has to be larger in size than ε₂ in both, and no such range is 0.05 eV wide. Within that stretch it comes nearest at 3.84 eV, where ε is −4.5 + 12i at 6° from c and 3.6 + 11i nearly perpendicular to the bc plane."]}, "run_times": {"this_property": ["r²SCAN single point with independent-particle optics (10 atoms, 384 k-points, 192-point k-mesh for the optics, 142 bands, k·p interpolation between the k-points): 73 s on 16 vCPUs (Intel Xeon)."]}}